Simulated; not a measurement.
{"formula": "Na6TlSb4", "space_group": "C2/c", "property": "plasma frequency and Fermi velocity", "method": {"name": "r²SCAN+rVV10", "program": "The DFT code and BoltzTraP2 26.3.1", "known_error": "In our tests on 28 metals, its plasma frequencies missed the measured ones by 13% in the median and were mostly too high, most of all in the magnets Fe and FeSn, at 1.7 and 2.6 times the measured."}, "notes": ["BoltzTraP2 interpolated the bands from 3031 irreducible k-points. The sums over the Fermi surface are at 300 K, without spin–orbit coupling. The plasma frequency is Drude's, unscreened. All electrons are taken to have one mean free path λ, which isn't calculated. Correlations that make electrons heavier are left out."], "caution": "Some of these results are doubtful; see the notes after them.", "values": {"plasma_frequency_eV": 0.62, "rms_fermi_velocity_1e5_m_per_s": 2.96, "resistivity_times_mean_free_path_1e-16_ohm_m2": 403, "lowest_plasma_frequency_eV": 0.35, "highest_plasma_frequency_eV": 0.76, "resistivity_times_mean_free_path_along_best_axis_1e-16_ohm_m2": 281, "resistivity_times_mean_free_path_along_worst_axis_1e-16_ohm_m2": null}, "structure": {"cell": {"a": 14.646, "b": 10.596, "c": 17.663, "beta": 113.22}, "sites": [["Na", "8f", 0.0219, 0.1199, 0.0679], ["Na", "8f", 0.077, 0.3522, 0.5973], ["Na", "8f", 0.1101, 0.3648, 0.2308], ["Na", "8f", 0.1191, 0.1146, 0.7437], ["Na", "8f", 0.1905, 0.3344, 0.0491], ["Na", "8f", 0.1929, 0.1268, 0.4003], ["Tl", "8f", 0.0856, 0.3698, 0.8288], ["Sb", "8f", 0.0851, 0.1322, 0.915], ["Sb", "8f", 0.1031, 0.3929, 0.4296], ["Sb", "8f", 0.2078, 0.0929, 0.5965], ["Sb", "8f", 0.2385, 0.117, 0.2206]], "relaxed_in": "r²SCAN+rVV10", "starting_structure": "a measured one from the Crystallography Open Database"}, "ground_state": {"method": "r²SCAN+rVV10", "program": "dft", "energy_above_hull_meV_per_atom": 61, "magnetic_order": "none"}, "notes_on_the_results": {"notes": ["The plasma frequency is 0.76 eV normal to the ab plane, 0.67 along b and 0.35 along a, with a root mean square of 0.62. On their own k-mesh, these sums have 0.048 states per eV and atom at the Fermi level.", "The resistivity times λ is 281 × 10⁻¹⁶ Ω m² at 3° from the normal to the ab plane, 338 along b and 1100 at 3° from a, with a harmonic mean of 403. A product of over 999 isn't given as a value, since it is only rough, and the k-mesh's noise can make it far too low.", "In this method it has few carriers, whose number rests on a slight overlap of the bands, so these figures are only rough.", "The remaining notes are on the crystal's structure and ground state.", "The crystal's relaxation moved far from the starting structure.", "The ground state's bands, in r²SCAN+rVV10, touch or overlap only slightly, and that functional can close a real gap."]}, "run_times": {"this_property": ["r²SCAN+rVV10 single point with band energies, 15 runs (44 atoms, 48 k-points): from 51 s (bands at 24 k-points) to 11 min (bands at 758 k-points) on 16 vCPUs, summing to 75 min.", "BoltzTraP2, band interpolation and Boltzmann transport, 6 runs (44 atoms, 6 bands): from 2 s (24 irreducible k-points) to 47 s (3,031 irreducible k-points) on 4 vCPUs (AMD EPYC), summing to 61 s.", "Together these used 20 vCPU-hours."]}}